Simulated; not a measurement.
{"formula": "NdOCl", "space_group": "P4/nmm", "property": "point defect", "of": {"defect": "S on Cl's site"}, "method": {"name": "r²SCAN supercell at one k-point, searched from several starting structures in PBEsol, relaxed in VASP, given its energies by single points in our DFT code, corrected for its size, and set against HSE06's band edges", "program": "VASP 6.6.1 for the supercells' structures, with our DFT code for their energies, our DFT code for the band edges and the permittivity, and pydefect 0.10.1 for the correction", "known_error": "Twenty-four acceptors' levels were 0.26 eV from measured ones on average, and mostly too deep; formation energies were 0.5 eV off for Schottky and Frenkel pairs, nearly all in halides, and a like calculation of neutral oxygen vacancies was 0.8 eV off. All those tests but the oxygen vacancies' had VASP's energies for the supercells, and not our DFT code's. The cells weren't relaxed again in our DFT code, which would usually change the energies only slightly. A capture's relaxation and emission peak are more sensitive to that."}, "notes": ["Charges from +3 to −1 were calculated, in a supercell of 48 atoms whose images lie 10.6 Å apart. There, at one mean-value k-point, away from Γ, VASP relaxed 20 defect structures with PBEsol, and then, with r²SCAN, the best at each charge that the defect held. A relaxation stops, often at its first step in the second functional, once it is predicted to gain under 4 meV more in the first or 8 meV in the second, and that gain is counted. One that runs out of steps may have up to 50 meV left. The size correction (after Kumagai and Oba) uses a static permittivity of 10.1 to 15.4 by axis.", "Aligned by the mean electrostatic potential, HSE06's valence-band top lies 0.67 eV below r²SCAN's, and its conduction-band bottom 0.21 eV above r²SCAN's, whose gap is 5.19 eV with the supercell's settings. The 4f electrons of Nd are held in the core, so any band edge, level or trapping that they would bring is left out. Unless it is said below, a deep level stays put while those edges move, so its depth changes by that edge's shift.", "The competing phases have Nd only as trivalent, so a real phase with another valence could raise the defect's least cost.", "No charge more positive than +3 was calculated, though it may reach one, so a level may be missing, and the formation energy too high. Only the nearest neighbours are listed, so longer bonds may be left out. HSE06 often makes so wide a gap too narrow, by a few tenths of an eV or, in the widest, by over 2 eV, so levels may lie further from one edge or both than is given, and one just inside the true gap may be missed. The edges' error also passes into the formation energies of charged states, and of those with a shallow or localised carrier.", "The remaining notes are on the crystal's structure and ground state.", "Nd is calculated as trivalent, with its 4f electrons held in the core, so their moment and levels are left out. Its PAW file is pslibrary's, regenerated with an added f projector that was set by agreement with VASP.", "The gap in r²SCAN is usually too narrow, but the 4f levels that are left out, above all Pr's and Tb's, can really lie inside a wide gap, and make the real one narrower still."], "values": {"host_band_gap_eV": 6.07, "stable_charges": null, "transition_levels": [{"charges": "+3/+1", "above_valence_band_eV": 1.55, "below_conduction_band_eV": 4.51}, {"charges": "+1/-1", "above_valence_band_eV": null, "below_conduction_band_eV": null}], "formation_energy_with_fermi_level_at_valence_band_top_eV": {"+3": null, "+2": -1.75, "+1": null, "0": 1.39, "-1": 3.29}, "formation_energy_with_fermi_level_in_mid_gap_eV": 0.25, "growth_for_these_energies": {"favours_the_defect": "most", "chemical_potentials_from_elements_at_0_K_eV": {"S": 0.0, "Cl": -1.73}, "in_equilibrium_with": ["elemental S", "solid Nd₂O₂S from the Materials Project"]}, "capture_of_a_carrier": {"charge_before": 0, "captures": "electron", "zero_phonon_line_eV": 4.17, "relaxation_energy_eV": null, "mean_phonon_energy_meV": null, "huang_rhys_factor": null, "classical_barrier_to_nonradiative_capture_eV": null, "emission_peak_if_radiative_eV": null, "emission_width_at_300_K_eV": null}}, "structure": {"origin_choice": 2, "cell": {"a": 4.051, "c": 6.805}, "sites": [["Nd", "2c", 0.25, 0.25, 0.1739], ["O", "2a", 0.75, 0.25, 0], ["Cl", "2c", 0.25, 0.25, 0.6284]], "relaxed_in": "r²SCAN", "starting_structure": "a measured one from the Crystallography Open Database"}, "ground_state": {"method": "r²SCAN", "program": "our DFT code", "energy_above_hull_meV_per_atom": 0, "magnetic_order_without_4f_moments": "none"}, "notes_on_the_results": {"notes": ["The formation energies and levels are from single points in our DFT code with r²SCAN, at the same k-point, on the structures that VASP relaxed: the perfect cell's and the defect's at charges of +3, +2, +1, 0 and −1. The elements' energies are our DFT code's too, as the chemical potentials are. The structures, the spins, the orbitals that decide which states count and the relaxation that follows a capture are VASP's. So are r²SCAN's own gap and band edges above. Our DFT code holds the 4f electrons of Nd in the core too, with an f projector that was set by agreement with VASP.", "The level (+3/+1) takes more than one electron at once (negative U), and there the charge +2 lies 0.31 eV higher. A charge between +1 and −1 may be stable too.", "At a charge of −1, it has 6 Nd at 3.03 to 3.70 Å, 4 O at 3.27 Å and 4 Cl at 3.44 Å, where Cl had 6 Nd at 3.09 to 3.71 Å, 4 O at 3.24 Å and 4 Cl at 3.36 Å. At a charge of +1, it has 4 O at 1.75 to 3.17 Å, 5 Nd at 2.92 to 3.27 Å and 4 Cl at 3.51 to 3.54 Å, where Cl had 6 Nd at 3.09 to 3.71 Å, 4 O at 3.24 Å and 4 Cl at 3.36 Å (of which 1 Nd is now 3.62 Å away), and lies 0.5 Å off the site, and one O atom has moved 0.9 Å towards the defect's site. At a charge of +3, it has 4 O at 1.63 to 3.05 Å, 4 Nd at 2.64 to 3.23 Å and 1 Cl at 3.54 Å, where Cl had 6 Nd at 3.09 to 3.71 Å, 4 O at 3.24 Å and 4 Cl at 3.36 Å (of which 2 Nd are now 3.64 to 4.21 Å away and 3 Cl are now 3.77 to 4.30 Å away), and lies 1.3 Å off the site.", "At a charge of 0 the defect can capture an electron from the conduction-band bottom, which frees 4.17 eV. The energy that the atoms then give to phonons is too sensitive to the small forces that were left on the initial structure, so it isn't given, and nor is what follows from it. Any error in HSE06's gap passes into these energies. This capture is at the level (0/−1), 1.89 eV above the valence-band top and 4.17 eV below the conduction-band bottom. That isn't among the levels above, since the state at a charge of 0 didn't come out stable. In that state, with one unpaired electron and 65% of the atoms' spin on one S, it has 6 Nd at 3.07 to 3.52 Å, 4 O at 3.09 Å and 4 Cl at 3.43 Å, where Cl had 6 Nd at 3.09 to 3.71 Å, 4 O at 3.24 Å and 4 Cl at 3.36 Å.", "Cl₂ and O₂ are taken as no richer than at 1000 K and 1 bar, and all else is at 0 K. With the Fermi level near enough to the valence-band top, or less than 2.78 eV below the conduction-band bottom, its energy is below zero, so it would form until it had pushed the Fermi level back.", "With two or more holes, this defect may have a lower structure than the search found, since the atoms around it can then bond or move in more ways than were tried. So the values that this is likeliest to change aren't given, and the others are for the structures that were found."]}, "run_times": {"this_property": ["Our DFT code, r²SCAN single point (6 atoms, 96 k-points): 6 s on 4 vCPUs (AMD EPYC).", "Our DFT code, HSE06 single point with band energies (6 atoms, 75 k-points, bands at 5 k-points): 35 s on 16 vCPUs (AMD EPYC).", "Our DFT code, r²SCAN single point with band energies (6 atoms, 245 k-points, bands at 4 k-points): 8 s on 4 vCPUs (AMD EPYC).", "Our DFT code, r²SCAN DFPT Γ-point phonons, permittivity and Born charges with their ground state (6 atoms, 96 k-points, 384-point k-mesh for the field's response in a reduced basis, 864-point k-mesh for the sum of the electric susceptibility): 1.7 min on 4 vCPUs (Intel Xeon 6975P-C).", "pydefect, finite-size charge corrections, 23 runs: 2 to 3 s each on 4 vCPUs (Intel Xeon), summing to 51 s.", "Our DFT code, r²SCAN single point, 6 runs (48 atoms, 1 k-point): from 8 s (charged cell) to 21 s (spin-polarised, charged cell) on 16 vCPUs (Intel Xeon), summing to 78 s.", "Its runs, timed or not, include those on the perfect crystal, and any on an element, but not those behind its hull of competing phases."]}}